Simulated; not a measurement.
{"formula": "Y2NbRu5B2", "space_group": "P4/mbm", "property": "orbital make-up of the electronic states", "method": {"name": "r²SCAN, with Löwdin's projections of the states", "program": "our DFT code", "known_error": "In our tests on 61 crystals, our DFT code and VASP agreed within 0.05 eV on a centre and 1 point on a share nine times in ten, but another choice of orbitals often changes a share by 10 to 60% of itself, and typically moves a centre by 0.1 eV, or by 0.3 for an early metal's d and 0.7 for a metal's p."}, "notes": ["Our DFT code projects the states on free atoms' orbitals, made orthogonal by Löwdin's method, and our own script averages over energy, so counts and shares are approximate.", "A shell's centre is the mean energy of the middle 80% of its filled states, over all its element's atoms, and its marks are the means around their 10% and 90% points. Its count includes its share of the bonds, so a formally empty shell has one too.", "Energies are from the Fermi level, and states are counted down to −12 eV, or −17 for Y 4d, Nb 4d and B 2p. A shell may have gaps between its marks, so its centre is a mean and needn't be a level. Weight in a distant band can pull a mark far out, and the centre too.", "Densities of states are of both spins, and are converged to about 5%, except beside narrow peaks and in dips. Those at the Fermi level are averaged over about 0.1 eV, so beside a steep edge they take in its tail.", "The rest of the states lies in shells that aren't named, such as most elements' outer s, or in no orbital, as between the atoms. Most metals' empty p shells aren't projected on, so their neighbours' counts and shares take in part of that weight.", "The d shell of Y is wide enough to take in part of the neighbours' states, so its weight in the filled states and at the Fermi level can be too high."], "values": {"filled_shells": {"Y 4d": {"electrons_per_atom": 2.1, "centre_eV": -2.42, "lower_mark_eV": -5.5, "upper_mark_eV": -0.6}, "Nb 4d": {"electrons_per_atom": 4.0, "centre_eV": -2.57, "lower_mark_eV": -4.3, "upper_mark_eV": -0.9}, "Ru 4d": {"electrons_per_atom": 7.3, "centre_eV": -2.27, "lower_mark_eV": -4.5, "upper_mark_eV": -0.6}, "B 2p": {"electrons_per_atom": 2.3, "centre_eV": -3.64, "lower_mark_eV": -5.3, "upper_mark_eV": -1.1}}, "states_at_the_fermi_level_per_eV_per_atom": 0.56, "mean_states_per_eV_per_atom_in_ranges_from_the_fermi_level": {"−1.5 to 0 eV": 1.16, "−0.3 to 0 eV": 0.68, "0 to 0.3 eV": 0.49, "0 to 1.5 eV": 0.32}, "shares_at_the_fermi_level_percent": {"Ru 4d": 63, "Y 4d": 10, "B 2p": 7, "Nb 4d": 7, "the rest": 13}, "states_at_the_fermi_level_per_eV_per_atom_of_its_element": {"Y 4d": 0.29, "Nb 4d": 0.39, "Ru 4d": 0.71, "B 2p": 0.2}}, "structure": {"cell": {"a": 9.629, "c": 3.114}, "sites": [["Y", "4g", 0.1748, 0.6748, 0], ["Nb", "2a", 0, 0, 0], ["Ru", "2c", 0, 0.5, 0.5], ["Ru", "8j", 0.0709, 0.2178, 0.5], ["B", "4g", 0.3796, 0.8796, 0]], "relaxed_in": "r²SCAN", "starting_structure": "a calculated one from the Alexandria database"}, "ground_state": {"method": "r²SCAN", "program": "our DFT code", "energy_above_hull_meV_per_atom": 0, "magnetic_order": "none"}, "notes_on_the_results": {"notes": ["Within 1.5 eV of the Fermi level the density of states, per eV and atom and averaged over about 0.1 eV, is highest (1.55) at −1.30 eV. It stays above half of that from −1.83 to −0.28 eV, which reaches beyond those 1.5 eV. Within 1.5 eV of the Fermi level it is lowest (0.12) at +0.75 eV."]}, "run_times": {"this_property": ["Our DFT code, r²SCAN single point with density of states (20 atoms, 176 k-points, 1,029-point k-mesh for the density of states): 29 s on 16 vCPUs (AMD EPYC)."]}}